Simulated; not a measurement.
{"formula": "TiV3O9", "space_group": "C2/c", "property": "surface energy and work function", "of": {"face": "(0 0 1)", "terminations": ["half a plane of O, with V at 1.33 Å, half a plane of O at 1.52 Å and TiO at 2.80 Å beneath it as cut", "O, with half a plane of O at 0.51 Å, O at 0.81 Å, V at 1.28 Å, O at 1.74 Å, V at 1.84 Å, half a plane of O at 2.03 Å and O at 2.55 Å beneath it as cut"]}, "method": {"name": "r²SCAN on a slab", "program": "dft"}, "notes": ["The cut isn't flat, but goes round some atoms.", "The cut breaks 6.1 Ti–O (1.94 to 1.97 Å) and 2.0 V–O (1.79 Å) bonds per nm², for the two new faces together.", "The slab's two sides differ, so its energy and stress are their means, and any pair of numbers is in the order of the terminations.", "In r²SCAN+U (U = 1.4 eV on Ti and 1 eV on V) the crystal has a gap of 0.35 eV. Here it's relaxed and cut without the U, which our slabs keep only for closed shells, or for magnets with a clear gap. The slab's d or f electrons may still have settled in other orbitals than the crystal's, which isn't checked directly.", "The slab is bare and stoichiometric. A learned potential (PET-OMat) chose its cut and starting positions, from which r²SCAN relaxed it, with its middle held.", "The remaining notes are on the crystal's structure and ground state.", "Without a U, r²SCAN can turn an insulating oxide or halide with moments into a metal.", "r²SCAN can give a metal moments that are too large, or that the real one lacks, and can choose the wrong order."], "caution": "Some of these results are doubtful; see the notes after them.", "structure": {"cell": {"a": 14.094, "b": 6.985, "c": 10.095, "beta": 126.3}, "sites": [["Ti", "4c", 0.25, 0.25, 0], ["V", "4e", 0, 0.4727, 0.25], ["V", "8f", 0.1224, 0.099, 0.1808], ["O", "4a", 0, 0, 0], ["O", "8f", 0.0696, 0.3266, 0.193], ["O", "8f", 0.1035, 0.3869, 0.9069], ["O", "8f", 0.1634, 0.0392, 0.844], ["O", "8f", 0.2306, 0.1296, 0.1578]], "relaxed_in": "r²SCAN", "starting_structure": "a calculated one from the Alexandria database", "slab": {"atoms": 52, "thickness_A": 16.3, "surface_cell": {"a": 6.99, "b": 7.87, "gamma": 116.4}}}, "values": {"mean_surface_energy_J_per_m2": null, "work_function_eV": null}, "ground_state": {"method": "r²SCAN", "program": "dft", "energy_above_hull_meV_per_atom": 40, "magnetic_order": "ferromagnetic"}, "notes_on_the_results": {"notes": ["More than 3.5 Å below the face, neighbouring atoms move 0.5 Å against each other as the slab relaxes, so it may no longer be a piece of this crystal. So its figures are unreliable, and none is given as a value.", "The remaining notes are on the crystal's structure and ground state.", "The crystal's relaxation began in space group Cc with 26 atoms in the primitive cell, and ended within 0.03 Å of the higher symmetry of space group C2/c.", "The ground state's Fermi level lies about 0.5 eV above a gap of about 2.2 eV, with 2 electrons between them for every 26 atoms."], "on_the_method": {"known_error": "None applies, since it gives no value."}}, "run_times": {"this_property": ["The learned potential PET-OMat, first guess at the structure, which DFT may not use (26 atoms): 13 s on 4 vCPUs (AMD EPYC).", "The learned potential PET-OMat, screening and relaxations of candidate slabs, 4 runs: from 2.3 min (at most 96 atoms, 1 face) to 11 min (at most 96 atoms, 12 faces) on 16 vCPUs (AMD EPYC), summing to 25 min.", "r²SCAN relaxation in a fixed cell, 5 runs (spin-polarised, cell with vacuum): from 6.9 min (52 atoms, 25 k-points, 10 steps) to 15 min (52 atoms, 30 k-points, 18 steps) on 16 vCPUs (AMD EPYC), summing to 49 min.", "r²SCAN single point, 8 runs (spin-polarised): from 2.0 min (52 atoms, 56 k-points, cell with vacuum) to 6.0 min (52 atoms, 49 k-points, cell with vacuum) on 16 vCPUs (AMD EPYC), summing to 33 min.", "Together these used 29 vCPU-hours.", "These runs were for 5 cuts of its faces together."]}}